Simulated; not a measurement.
{"formula": "Hg2CdTe2S", "space_group": "Cmc2_1", "property": "spontaneous polarisation and its reversal", "method": {"name": "r²SCAN+rVV10, with a search for a non-polar structure from which the Berry phase could be followed, at 0 K", "program": "The DFT code, with our own scripts for that search", "known_error": "In our tests on eight crystals a second program repeated the reference's energy within about 4 meV per atom, but those references all had sound paths to their crystals, and lay less than 200 meV per atom above them."}, "notes": ["The reference was relaxed with its symmetry held, and is given with its own axes, origin and order of sites.", "Of four far references that were found, DFT was given only the one that a learned potential, PET-OMat, chose after relaxing each itself. No value here is the potential's.", "The values leave out spin–orbit coupling.", "The remaining notes are on the crystal's structure and ground state.", "The ground state's two gaps alone don't show whether spin–orbit coupling has inverted the bands.", "With spin–orbit coupling a gap in r²SCAN+rVV10 is usually too narrow, unless the bands are inverted, so it needn't be nearer the real one than the gap without."], "caution": "Some of these results are doubtful; see the notes after them.", "structure": {"cell": {"a": 13.361, "b": 7.68, "c": 7.307}, "sites": [["Hg", "8b", 0.1575, 0.1805, 0], ["Cd", "4a", 0, 0.3595, 0.4562], ["Te", "8b", 0.1608, 0.1709, 0.6125], ["S", "4a", 0, 0.3436, 0.1097]], "relaxed_in": "r²SCAN+rVV10", "starting_structure": "a calculated one from the Alexandria database"}, "values": {"spontaneous_polarisation_μC_per_cm2": null, "switching_barrier_upper_bound_meV_per_atom": null, "polar_well_depth_upper_bound_meV_per_atom": null, "ideal_switching_field_upper_bound_MV_per_cm": null, "reference_energy_above_the_crystal_meV_per_atom": 140, "reference_structure": {"space_group": "Cmcm", "cell": {"a": 13.999, "b": 8.087, "c": 6.536}, "sites": [["Hg", "8g", 0.1557, 0.1794, 0.25], ["Cd", "4c", 0, 0.643, 0.25], ["Te", "8g", 0.1648, 0.8326, 0.25], ["S", "4c", 0, 0.3375, 0.25]]}}, "ground_state": {"method": "r²SCAN+rVV10", "program": "dft", "energy_above_hull_meV_per_atom": 56, "magnetic_order": "none"}, "notes_on_the_results": {"notes": ["No polarisation or barrier is given. The reference is a non-polar structure halfway to the reversed crystal, but it has no gap, or one under 0.15 eV, in r²SCAN+rVV10 (whose gaps are usually too narrow). Each atom is taken straight to a nearby place of its kind in the reversed copy, so routes on which a group turns far, and most on which layers slide, aren't tried.", "With no path to it, a reference this high says little of how firmly the crystal is polar, and no depth is given for the polar well.", "The search went on to far references, which take a large shear, or a shift of over 1.2 Å for some atom or 0.56 Å as a root mean square. Their paths' values are printed only for comparison, since a real crystal may well not switch by so long a route.", "A far one, in space group C2/m, lies 139 meV per atom above the crystal. Its unrelaxed path's barrier is 235 meV per atom, and it carries 46.6 μC/cm².", "The remaining notes are on the crystal's structure and ground state.", "In r²SCAN+rVV10, a gap as narrow as this crystal's is often half the real one, or less."]}, "run_times": {"this_property": ["r²SCAN+rVV10 relaxation, 6 runs (12 atoms): from 13 s (48 k-points, 4 steps) to 32 s (60 k-points, 15 steps) on 16 vCPUs (AMD EPYC), summing to 2.0 min.", "The learned potential PET-OMat, screening of polarisation-switching paths (12 atoms, 4 paths): 16 s on 4 vCPUs (Intel Xeon).", "r²SCAN+rVV10 single point with band energies, 3 runs (12 atoms, 32 k-points): from 8 s (bands at 25 k-points) to 10 s (bands at 68 k-points) on 16 vCPUs (AMD EPYC), summing to 27 s.", "r²SCAN+rVV10 single point with band energies (12 atoms, 32 k-points, bands at 15 k-points): 15 s on 4 vCPUs (AMD EPYC).", "r²SCAN+rVV10 single point with Berry-phase polarisation, 10 runs (12 atoms, 80 k-points): 99 s to 4.2 min each on 4 vCPUs (AMD EPYC), summing to 29 min.", "Together these used 2.6 vCPU-hours."]}}